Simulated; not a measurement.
{"formula": "Y2O3", "space_group": "Ia-3", "property": "a dopant's or impurity's charge states, levels and formation energy", "of": {"defect": "interstitial Cu"}, "series": ["Guests between the atoms in Y2O3 (Ia-3)", "Cu between the atoms in different crystals"], "results": {"r²SCAN": {"method": {"name": "r²SCAN supercell at one k-point, searched from several starting structures in PBEsol, corrected for its size, and set against HSE06's band edges, with the energies of the states that are stable or nearly so from a larger supercell of 160 atoms", "program": "VASP 6.6.1 for the supercells and the alignment of the band edges, and our DFT code for the host's permittivities, gap in HSE06 and competing phases, with our own scripts for the search, the relaxations and the size correction", "known_error": "As it's run here, against 10 measured levels of interstitials (all in Si or Ge), this method was 0.08 eV off on average, or 7% of the gap (18% at worst), where guessing mid-gap is 27% off. Any that it didn't find in the gap (2) count as at its edge. That passed our mark. The tests of the method as it's run here weren't blind: the calculation, and our rules for which values count, were refined after results on those cases had been seen, though nothing was fitted to them. Formation energies were checked only for 8 interstitial 3d metals in Si, and were 0.43 eV (16%) from measured ones on average, and mostly too low.", "formation_energies": "They are VASP's, all lowered by 0.03 eV, which is our DFT code's difference from it on single points at a charge of +1, each with its own elements. That is because VASP's PAW files here are lighter."}, "values": {"host_band_gap_in_HSE06_eV": 5.65, "stable_charges": [3, 2, 1, -1], "further_charges_may_be_stable": true, "transition_levels": [{"charges": "+3/+2", "above_valence_band_eV": 0.65, "below_conduction_band_eV": 5.0}, {"charges": "+2/+1", "above_valence_band_eV": 1.33, "below_conduction_band_eV": 4.32}, {"charges": "+1/-1", "above_valence_band_eV": 4.53, "below_conduction_band_eV": 1.13}], "formation_energy_with_fermi_level_at_valence_band_top_eV": {"+3": -2.55, "+2": -1.9, "+1": -0.57, "-1": 8.48}, "formation_energy_with_fermi_level_in_mid_gap_eV": 2.26, "growth_for_these_energies": {"favours_the_defect": "most", "chemical_potentials_from_elements_at_0_K_eV": {"Cu": 0.0}, "in_equilibrium_with": ["elemental Cu"]}, "unpaired_electrons": {"+3": 2, "+2": 1, "+1": 0, "-1": 0}, "capture_of_a_carrier": {"charge_before": 2, "captures": "electron", "zero_phonon_line_eV": 4.32, "relaxation_energy_eV": 1.61, "mean_phonon_energy_meV": null, "huang_rhys_factor": null, "classical_barrier_to_nonradiative_capture_eV": null, "emission_peak_if_radiative_eV": 2.71, "emission_width_at_300_K_eV": null}}, "bader_charges": {"method": "Bader's partition of r²SCAN's density in our DFT code, on VASP's structures and spins, in units of e. They are usually much smaller than formal charges.", "by_the_cell's_charge": {"+3": {"guest": 1.15, "nearest_neighbours": [{"element": "O", "count": 6, "mean_charge": -1.33, "in_the_perfect_crystal": -1.47}]}, "+2": {"guest": 0.96, "nearest_neighbours": [{"element": "O", "count": 6, "mean_charge": -1.4, "in_the_perfect_crystal": -1.47}]}, "+1": {"guest": 0.54, "nearest_neighbours": [{"element": "O", "count": 4, "mean_charge": -1.42, "in_the_perfect_crystal": -1.47}]}, "−1": {"guest": -0.48, "nearest_neighbours": [{"element": "O", "count": 2, "mean_charge": -1.43, "in_the_perfect_crystal": -1.47}]}, "−2": {"guest": -0.5, "nearest_neighbours": [{"element": "O", "count": 2, "mean_charge": -1.44, "in_the_perfect_crystal": -1.47}]}}}, "second_code": {"method": "Our DFT code repeated the stable states in r²SCAN as single points on VASP's structures and spins, with its own PAW files and its own energies of the elements. It then searched each for a lower electronic state, with the spin free and the atoms held. The structures, the band edges, any change in a larger supercell and any hydrogen-like estimate are taken from the first calculation, so those aren't checked.", "levels_above_valence_band": {"(+3/+2)": {"VASP_eV": 0.65, "dft_eV": 0.69, "difference_as_percent_of_the_gap": 0.8}, "(+2/+1)": {"VASP_eV": 1.33, "dft_eV": 1.37, "difference_as_percent_of_the_gap": 0.7}, "(+1/−1)": {"VASP_eV": 4.53, "dft_eV": 4.52, "difference_as_percent_of_the_gap": 0.0}}, "formation_energy_from_the_elements_in_mid_gap": {"VASP_eV": 2.29, "dft_eV": 2.26, "difference_as_percent": -1.1}, "search_by_charge": {"+3": "It found no state more than 0.05 eV lower.", "+2": "It found no state more than 0.05 eV lower.", "+1": "It found no state more than 0.05 eV lower.", "−1": "It found no state more than 0.05 eV lower.", "−2": "It found no state more than 0.05 eV lower."}}, "g0w0": {"method": "Our DFT code ran G₀W₀ from r²SCAN, without spin–orbit coupling, on the host's own cell, with a k-mesh of 2×2×2, and on the defect's closed shells, with the supercell's 80 sites and one k-point. A closed shell's quasiparticle gives the level with the atoms held, and our own code corrects that for the cell's size, taking its charge as a point. VASP's energy of the relaxation that follows is added where an electron leaves, and subtracted where one arrives. A level that takes several electrons at once is the mean of its steps. These levels weren't converged in the cell's size or checked against measurements, and a d or f level can depend strongly on the functional from which G₀W₀ starts.", "host's_gap_eV": 6.19, "levels": {"(+2/+1)": {"r²SCAN's_level_as_percent_of_HSE06's_gap": 24, "G₀W₀'s_level_above_its_valence_band_eV": 1.45, "as_percent_of_its_gap": 23, "steps": [{"from_charge": 1, "to_charge": 2, "G₀W₀'s_level_with_the_atoms_held_eV": 0.63, "r²SCAN's_relaxation_energy_eV": 0.89, "change_in_a_larger_supercell_eV": -0.07}]}, "(+1/−1)": {"r²SCAN's_level_as_percent_of_HSE06's_gap": 80, "G₀W₀'s_level_above_its_valence_band_eV": 4.89, "as_percent_of_its_gap": 79, "steps": [{"from_charge": 1, "to_charge": 0, "G₀W₀'s_level_with_the_atoms_held_eV": 6.15, "r²SCAN's_relaxation_energy_eV": 0.78}, {"from_charge": -1, "to_charge": 0, "G₀W₀'s_level_with_the_atoms_held_eV": 3.0, "r²SCAN's_relaxation_energy_eV": 1.44, "change_in_a_larger_supercell_eV": -0.04}]}}}}, "HSE06": {"method": {"name": "HSE06 supercell at one k-point, with the atoms relaxed from where r²SCAN left them after a search in PBEsol, and also from where the other hybrid did, and corrected for its size, with r²SCAN's changes of energy in a larger supercell of 160 atoms", "program": "Our DFT code, after the semilocal runs in VASP 6.6.1, with our own scripts for the search, the relaxations and the size correction", "known_error": "As it's run here, against 9 measured levels of interstitials (all in Si or Ge), this method was 0.13 eV off on average, or 12% of the gap (28% at worst), where guessing mid-gap is 26% off. Any that it didn't find in the gap (2) count as at its edge. That missed our pass mark, since it lacked over a fifth of the levels. It gave no value for 1 more. The tests of the method as it's run here weren't blind: the calculation, and our rules for which values count, were refined after results on those cases had been seen, though nothing was fitted to them."}, "values": {"host_band_gap_eV": 5.65, "stable_charges": [3, 2, 1, -1], "further_charges_may_be_stable": true, "transition_levels": [{"charges": "+3/+2", "above_valence_band_eV": 0.29, "below_conduction_band_eV": 5.37}, {"charges": "+2/+1", "above_valence_band_eV": 1.34, "below_conduction_band_eV": 4.32}, {"charges": "+1/-1", "above_valence_band_eV": 4.61, "below_conduction_band_eV": 1.05}]}}, "DD-RSH-CAM": {"method": {"name": "DD-RSH-CAM supercell at one k-point, with the atoms relaxed from where r²SCAN left them after a search in PBEsol, and corrected for its size, with r²SCAN's changes of energy in a larger supercell of 160 atoms", "program": "Our DFT code, after the semilocal runs in VASP 6.6.1, with our own scripts for the search, the relaxations and the size correction", "known_error": "As it's run here, against 9 measured levels of interstitials (all in Si or Ge), this method was 0.23 eV off on average, or 20% of the gap (54% at worst), and mostly too high, where guessing mid-gap is 26% off. Any that it didn't find in the gap (2) count as at its edge. That missed our pass mark, since it lacked over a fifth of the levels. It gave no value for 1 more. The tests of the method as it's run here weren't blind: the calculation, and our rules for which values count, were refined after results on those cases had been seen, though nothing was fitted to them."}, "values": {"host_band_gap_eV": 7.08, "stable_charges": [3, 2, 1, -1], "further_charges_may_be_stable": true, "transition_levels": [{"charges": "+3/+2", "above_valence_band_eV": 0.88, "below_conduction_band_eV": 6.21}, {"charges": "+2/+1", "above_valence_band_eV": 3.24, "below_conduction_band_eV": 3.84}, {"charges": "+1/-1", "above_valence_band_eV": 5.74, "below_conduction_band_eV": 1.34}], "capture_of_a_carrier": {"charge_before": 2, "captures": "electron", "zero_phonon_line_eV": 3.84, "relaxation_energy_eV": 1.87, "mean_phonon_energy_meV": null, "huang_rhys_factor": null, "classical_barrier_to_nonradiative_capture_eV": null, "emission_peak_if_radiative_eV": 1.97, "emission_width_at_300_K_eV": null}}}}, "agreement": "The functionals r²SCAN, HSE06 and DD-RSH-CAM agree that this defect can turn positive (a donor level) or negative (an acceptor level), and that it is stable at a charge of +3, +2, +1 and −1. A level counts here however deep it is, and needn't dope the crystal. Further charges may be stable in each. Of the levels that can be compared, (+2/+1) differs most: r²SCAN, HSE06 and DD-RSH-CAM put it 24%, 24% and 46% of the way up their gaps, and differ by 22% of the gap. These results aren't independent: the hybrids start from r²SCAN's structures and spins, or from each other's, and try no other charge, and r²SCAN takes HSE06's band edges. At a charge of +3 their spins differ, with a net moment of 2 μB in r²SCAN, 2 μB in HSE06 and 0 μB in DD-RSH-CAM.", "formation_energy_from_the_elements_in_mid_gap": {"about": "The guest comes from its element at 0 K, and any atom that it replaces returns to its own, so no compound limits their chemical potentials. The Fermi level is in the middle of HSE06's gap, and each method has its own lowest charge there. The elements have r²SCAN's structures and magnetic orders in each method, but for weak moments and moves worth under 0.05 eV, and any change that r²SCAN found in a larger supercell is added in each. Unless it's noted otherwise, the r²SCAN and rev-vdW-DF2 values are VASP's, shifted by our DFT code's difference from it on single points in r²SCAN. The HSE06 value comes from the same code and supercells as its levels, with no dispersion forces. The rev-vdW-DF2 value comes from single points in VASP on r²SCAN's structures and spins, at each charge within 0.5 eV of the lowest in r²SCAN. HSE06's and rev-vdW-DF2's formation energies haven't been checked against measurements.", "r²SCAN": {"program": "VASP, shifted towards our DFT code", "charge": 1, "energy_eV": 2.26}, "HSE06": {"program": "our DFT code", "charge": 1, "energy_eV": 2.09, "by_charge_with_fermi_level_at_valence_band_top_eV": {"+3": -2.36, "+2": -2.08, "+1": -0.74, "−1": 8.48}}, "rev-vdW-DF2": {"program": "VASP, shifted towards our DFT code", "charge": 1, "energy_eV": 2.27}, "agreement": {"on_the_sign": "they agree", "spread_eV": 0.18, "spread_as_percent_of_the_mean_size": 8}}, "explaining_quantities": {"about": "These are for the first supercell, and the charges that came out stable, except those whose energy is only an estimate. Each functional relaxes from the last one's structure, and stops once it's predicted to gain under 8 meV more (16 in r²SCAN, after its first step), so distances may be a few hundredths of an Å off its own minimum, or still the last one's. One k-point can split bonds that should be equal, by as much as 6% for a soft centre in a narrow gap, and so a splitting of that size doesn't show a real distortion. A guest's move off its site may be false too. Orbitals are Kohn–Sham ones at the supercell's one k-point, which misses the band edges, and count from that functional's own valence-band top with no correction for the cell's charge, so they aren't transition levels. The nearest atoms needn't all be bonded.", "host_band_edges_on_r²SCAN's_structure_with_the_mean_potentials_aligned": {"r²SCAN": {"valence_band_top_eV": 0.0, "conduction_band_bottom_eV": 4.67}, "HSE06": {"valence_band_top_eV": -0.74, "conduction_band_bottom_eV": 4.92}}, "host_static_permittivity_in_r²SCAN_principal_values": [12.8, 12.8, 12.8], "r²SCAN": {"moments_and_shares": "within VASP's atomic spheres", "by_charge": {"+3": {"nearest_atoms_Å": {"O": [2.1, 2.1, 2.11, 2.11, 2.11, 2.11]}, "largest_move_of_a_host_atom_Å": 0.28, "the_cell's_moment_μB": 2, "moment_on_the_guest_μB": 0.74, "highest_filled_orbital": {"eV": -0.12, "percent_on_the_guest": 0}, "lowest_empty_orbital": {"eV": 0.83, "percent_on_the_guest": 44}}, "+2": {"nearest_atoms_Å": {"O": [2.08, 2.08, 2.08, 2.08, 2.39, 2.39]}, "largest_move_of_a_host_atom_Å": 0.3, "the_cell's_moment_μB": 1, "moment_on_the_guest_μB": 0.53, "highest_filled_orbital": {"eV": 0.39, "percent_on_the_guest": 43}, "lowest_empty_orbital": {"eV": 1.45, "percent_on_the_guest": 59}}, "+1": {"no_atom_moved_in_this_functional": true, "nearest_atoms_Å": {"O": [1.91, 1.91, 2.24, 2.31]}, "largest_move_of_a_host_atom_Å": 0.15, "the_cell's_moment_μB": 0, "highest_filled_orbital": {"eV": 1.02, "percent_on_the_guest": 70}, "lowest_empty_orbital": {"eV": 4.83, "percent_on_the_guest": 11}}, "-1": {"nearest_atoms_Å": {"O": [2.01, 2.06], "Y": [2.56, 2.57]}, "largest_move_of_a_host_atom_Å": 2.25, "the_cell's_moment_μB": 0, "highest_filled_orbital": {"eV": 2.42, "percent_on_the_guest": 31}, "lowest_empty_orbital": {"eV": 4.84, "percent_on_the_guest": 10}}, "-2": {"is_settled": false, "nearest_atoms_Å": {"O": [2.06, 2.07], "Y": [2.58, 2.58]}, "largest_move_of_a_host_atom_Å": 2.26, "the_cell's_moment_μB": 1, "moment_on_the_guest_μB": 0.01, "highest_filled_orbital": {"eV": 3.59, "percent_on_the_guest": 4}, "lowest_empty_orbital": {"eV": 4.86, "percent_on_the_guest": 6}}}}, "HSE06": {"moments_and_shares": "Hirshfeld's and Voronoi's, in our DFT code", "by_charge": {"+3": {"nearest_atoms_Å": {"O": [2.08, 2.08, 2.08, 2.08, 2.08, 2.08]}, "largest_move_of_a_host_atom_Å": 0.3, "the_cell's_moment_μB": 2, "moment_on_the_guest_μB": 0.85, "highest_filled_orbital": {"eV": -0.01, "percent_on_the_guest": 1}, "lowest_empty_orbital": {"eV": 2.15, "percent_on_the_guest": 42}}, "+2": {"nearest_atoms_Å": {"O": [2.07, 2.07, 2.07, 2.07, 2.38, 2.38]}, "largest_move_of_a_host_atom_Å": 0.3, "the_cell's_moment_μB": 1, "moment_on_the_guest_μB": 0.64, "highest_filled_orbital": {"eV": 0.09, "percent_on_the_guest": 17}, "lowest_empty_orbital": {"eV": 3.22, "percent_on_the_guest": 62}}, "+1": {"nearest_atoms_Å": {"O": [1.92, 1.92, 2.24, 2.31]}, "largest_move_of_a_host_atom_Å": 0.15, "the_cell's_moment_μB": 0, "highest_filled_orbital": {"eV": 0.76, "percent_on_the_guest": 57}, "lowest_empty_orbital": {"eV": 5.89, "percent_on_the_guest": 6}}, "-1": {"nearest_atoms_Å": {"O": [2.01, 2.06], "Y": [2.57, 2.59]}, "largest_move_of_a_host_atom_Å": 2.27, "the_cell's_moment_μB": 0, "highest_filled_orbital": {"eV": 2.94, "percent_on_the_guest": 40}, "lowest_empty_orbital": {"eV": 5.86, "percent_on_the_guest": 14}}, "-2": {"is_settled": false, "nearest_atoms_Å": {"O": [2.06, 2.06], "Y": [2.59, 2.6]}, "largest_move_of_a_host_atom_Å": 2.27, "the_cell's_moment_μB": 1, "moment_on_the_guest_μB": 0.01, "highest_filled_orbital": {"eV": 4.18, "percent_on_the_guest": 3}, "lowest_empty_orbital": {"eV": 5.91, "percent_on_the_guest": 10}}}}, "DD-RSH-CAM": {"moments_and_shares": "Hirshfeld's and Voronoi's, in our DFT code", "by_charge": {"+3": {"nearest_atoms_Å": {"O": [1.97, 1.98, 2.0, 2.03, 2.34, 2.37]}, "largest_move_of_a_host_atom_Å": 0.53, "the_cell's_moment_μB": 0, "moment_on_the_guest_μB": 0.84, "highest_filled_orbital": {"eV": -0.14, "percent_on_the_guest": 0}, "lowest_empty_orbital": {"eV": 3.65, "percent_on_the_guest": 2}}, "+2": {"nearest_atoms_Å": {"O": [2.06, 2.06, 2.06, 2.06, 2.35, 2.35]}, "largest_move_of_a_host_atom_Å": 0.32, "the_cell's_moment_μB": 1, "moment_on_the_guest_μB": 0.84, "highest_filled_orbital": {"eV": -0.09, "percent_on_the_guest": 4}, "lowest_empty_orbital": {"eV": 7.28, "percent_on_the_guest": 2}}, "+1": {"nearest_atoms_Å": {"O": [1.93, 1.92, 2.23, 2.3]}, "largest_move_of_a_host_atom_Å": 0.14, "the_cell's_moment_μB": 0, "highest_filled_orbital": {"eV": 0.46, "percent_on_the_guest": 43}, "lowest_empty_orbital": {"eV": 7.37, "percent_on_the_guest": 4}}, "-1": {"nearest_atoms_Å": {"O": [2.01, 2.07], "Y": [2.59, 2.61]}, "largest_move_of_a_host_atom_Å": 2.29, "the_cell's_moment_μB": 0, "highest_filled_orbital": {"eV": 3.65, "percent_on_the_guest": 40}, "lowest_empty_orbital": {"eV": 7.39, "percent_on_the_guest": 10}}, "-2": {"is_settled": false, "nearest_atoms_Å": {"O": [2.06, 2.06], "Y": [2.61, 2.61]}, "largest_move_of_a_host_atom_Å": 2.29, "the_cell's_moment_μB": 1, "moment_on_the_guest_μB": 0.01, "highest_filled_orbital": {"eV": 4.75, "percent_on_the_guest": 3}, "lowest_empty_orbital": {"eV": 7.42, "percent_on_the_guest": 6}}, "-3": {"is_settled": false, "nearest_atoms_Å": {"O": [2.06, 2.09], "Y": [2.62, 2.62]}, "largest_move_of_a_host_atom_Å": 2.3, "the_cell's_moment_μB": 0, "highest_filled_orbital": {"eV": 5.28, "percent_on_the_guest": 2}, "lowest_empty_orbital": {"eV": 7.42, "percent_on_the_guest": 5}}}}}, "structure": {"host": {"relaxed_in": "r²SCAN", "relaxed_by": "our DFT code", "cell": {"a": 10.609}, "sites": [["Y", "8a", 0, 0, 0], ["Y", "24d", 0.2826, 0, 0.25], ["O", "48e", 0.0983, 0.1408, 0.6299]], "starting_structure": "a measured one from the Crystallography Open Database"}, "defect_in_r²SCAN": {"supercell_vectors_Å": [[0.0, 0.0, -10.609], [0.0, 10.609, 0.0], [10.609, 0.0, 0.0]], "the_16_nearest_atoms_from_the_guest_by_charge_Å": {"+3": [["O", -1.41, -0.97, -1.22], ["O", 1.41, 0.97, 1.22], ["O", -1.22, 1.41, 0.98], ["O", 1.22, -1.41, -0.98], ["O", 0.98, 1.22, -1.41], ["O", -0.98, -1.22, 1.41], ["Y", 0.31, 2.83, 0.02], ["Y", -0.31, -2.84, -0.02], ["Y", 2.84, 0.02, -0.31], ["Y", -2.84, -0.02, 0.31], ["Y", -0.02, 0.31, 2.84], ["Y", 0.02, -0.31, -2.84], ["O", -3.73, 1.15, -1.3], ["O", 3.73, -1.15, 1.3], ["O", -1.3, 3.73, -1.15], ["O", 1.3, -3.74, 1.15]], "+2": [["O", -1.17, 1.41, 0.98], ["O", 1.17, -1.41, -0.98], ["O", 0.97, 1.2, -1.39], ["O", -0.97, -1.2, 1.39], ["O", -1.62, -1.16, -1.33], ["O", 1.62, 1.16, 1.33], ["Y", -0.05, -0.35, -2.78], ["Y", 0.05, 0.35, 2.78], ["Y", 2.79, 0.05, -0.28], ["Y", -2.79, -0.05, 0.28], ["Y", -0.35, -2.82, -0.05], ["Y", 0.35, 2.82, 0.05], ["O", -1.28, 3.72, -1.14], ["O", 1.29, -3.72, 1.14], ["O", -1.16, 1.28, -3.73], ["O", 1.16, -1.28, 3.73]], "+1": [["O", 1.02, 1.11, 1.17], ["O", 1.03, -1.06, -1.21], ["O", -1.31, -1.37, 1.19], ["O", -1.32, 1.42, -1.25], ["Y", -2.75, 0.03, -0.02], ["Y", 2.75, 0.03, -0.02], ["Y", -0.41, 0.08, 2.75], ["Y", -0.39, -2.73, -0.4], ["Y", -0.4, -0.03, -2.79], ["Y", -0.39, 2.78, 0.34], ["O", -1.87, -1.38, -1.65], ["O", -1.89, 1.43, 1.6], ["O", 3.47, -1.35, 1.59], ["O", 0.67, -3.8, 1.24], ["O", 1.11, -1.33, 3.67], ["O", 3.47, 1.41, -1.64]], "-1": [["O", -1.68, 1.04, 0.36], ["O", 0.67, 1.03, -1.65], ["Y", 2.41, -0.47, -0.72], ["Y", -0.79, -0.57, 2.38], ["Y", -0.49, 2.71, -0.61], ["Y", -0.52, -2.73, -0.59], ["O", 1.17, -1.95, -1.92], ["O", -2.08, -1.95, 0.87], ["O", -1.78, -1.46, -2.06], ["Y", -3.15, -0.44, -0.54], ["Y", -0.14, -0.41, -3.22], ["O", 0.75, 0.77, 3.27], ["O", 3.29, 1.07, 0.75], ["O", 1.13, 3.45, 0.78], ["O", 0.71, -1.91, 3.14], ["Y", 2.15, 2.19, 2.37]], "-2, not settled": [["O", 0.56, 1.03, -1.69], ["O", -1.74, 1.05, 0.39], ["Y", -0.92, -0.54, 2.35], ["Y", 2.38, -0.54, -0.85], ["Y", -0.63, -2.71, -0.62], ["Y", -0.61, 2.71, -0.64], ["O", 0.97, -1.95, -1.96], ["O", -2.19, -1.92, 0.85], ["O", -1.88, -1.44, -2.09], ["Y", -3.22, -0.41, -0.56], ["Y", -0.26, -0.4, -3.26], ["O", 0.62, 0.8, 3.23], ["O", 3.2, 1.08, 0.7], ["O", 1.0, 3.45, 0.76], ["O", 0.58, -1.89, 3.11], ["Y", 2.04, 2.2, 2.32]]}}}, "notes": {"on all the methods": ["Charges from +3 to −3 were calculated, in a supercell of 80 atoms whose images lie 10.6 Å apart. There, at one mean-value k-point, away from Γ, VASP relaxed 122 defect structures with PBEsol, and then, with r²SCAN, the best at each charge that the defect held. A relaxation stops, often at its first step in the second functional, once it is predicted to gain under 4 meV more in the first or 8 meV in the second (16 after its first step), and that gain is counted. One that runs out of steps may have up to 50 meV left. The size correction (after Kumagai and Oba) uses a static permittivity of 12.8. Of the structures in PBEsol, 84 began from random places, at charges of +3, +2, +1, 0, −1, −2 and −3. Where PBEsol left other forms near the best there, the lowest few were relaxed in r²SCAN too. Last, twelve in PBEsol began from the best structure of a nearby charge. That stage, with its finds carried to nearby charges, lowered the first supercell's own state by 0.60 eV at −1, 0.64 eV at −2 and 0.75 eV at −3. Since the first supercell's size can decide between close structures, four more of them, at charges of +2 and +1, were relaxed in r²SCAN in a larger one too. No clearly lower state came of that.", "Only its likeliest places and some random ones were calculated, so a lower one may have been missed.", "A guest that takes a host atom's site, and leaves that atom between the others, can count as this defect too, but the search often misses such forms. The values aren't compared with those of the two as separate defects, which may cost less.", "At a charge of −1 and −2 it has pushed one O so far that it may have taken that atom's site, and left that atom as the interstitial. The two may then cost less apart.", "Only the nearest neighbours are listed, so longer bonds may be left out.", "Every value leaves out spin–orbit coupling, which in r²SCAN hardly changes the host's gap.", "The host was relaxed with its symmetry kept. On a coarser k-mesh that both codes took, VASP's gap with the supercell's PAW files differs from our DFT code's in HSE06 by −0.007 eV (−0.1%), and in DD-RSH-CAM by −0.018 eV (−0.3%).", "DD-RSH-CAM's share of exact exchange comes from the electronic permittivity in r²SCAN, and wasn't made self-consistent. Fitted to the screening in the random-phase approximation on r²SCAN's bands, its inverse range is 1.37 Å⁻¹.", "The search can still miss a lower structure. In 91 settled defects of a random sample, twelve further random starting structures at each charge that they held lowered the least energy at some Fermi level by over 0.1 eV in 11, in r²SCAN's first supercell. The median of those falls was 0.4 eV (17% of the gap), and the largest 1.9 eV. Counting unstable charges too, 27 of 424 states fell by over 0.1 eV. This record's values include no such further random structures.", "To scale any error here, 0.1 eV is 1.8% of this crystal's gap in HSE06. The tests and other runs of ours that the methods' notes cite mostly used earlier builds of the programs."], "on r²SCAN": ["Aligned by the mean electrostatic potential, HSE06's valence-band top lies 0.74 eV below r²SCAN's, and its conduction-band bottom 0.24 eV above r²SCAN's, whose gap is 4.67 eV with the supercell's settings. Unless it is said below, a deep level stays put while those edges move, so its depth changes by that edge's shift.", "With r²SCAN, VASP also relaxed the states that are stable or nearly so in a larger supercell, of 160 atoms whose images lie 15.0 Å apart, and corrected them likewise. That changed their energies by +0.10 eV at +3, +0.06 eV at +2, −0.01 eV at +1, 0.00 eV at 0, −0.01 eV at 0 with the electron trapped, −0.04 eV at −1, −0.06 eV at −2 and −0.04 eV at −3. The results include those changes, while the structures and the relaxation that follows a capture are the first cell's. Any other charge takes the change of the nearest one that was repeated without a trapped carrier. Counting from the valence-band top, the first cell alone gave (+3/+2) at 0.69 eV; (+2/+1) at 1.40 eV; (+1/0) at 4.54 eV; (0/−1) at 4.54 eV; (−1/−2) at 5.34 eV. Not all of that is settled.", "The level (+1/−1) takes more than one electron at once, but there the charge 0 lies 0.01 eV higher with its electron self-trapped (and its self-interaction taken out), so near that a negative U isn't shown.", "At a charge of +1, it has 4 O at 1.91 to 2.31 Å. At a charge of +2, with one unpaired electron and 51% of the atoms' spin on one Cu, it has 6 O at 2.08 to 2.39 Å. At a charge of +3, with two unpaired electrons and 37% of the atoms' spin on one Cu, it has 6 O at 2.10 Å. At a charge of −1, it has 2 O at 2.01 to 2.06 Å, and one O atom has moved 2.3 Å away from it. At a charge of −2, with one unpaired electron and 74% of the atoms' spin on four Y, it has 2 O at 2.06 Å, and one O atom has moved 2.3 Å away from it.", "At a charge of +2 the defect can capture an electron from the conduction-band bottom, which frees 4.32 eV. The atoms then rearrange, by 28.0 amu^½ Å in mass-weighted distance, and give 1.61 eV to phonons, so the emission peaks at 2.71 eV. Of that relaxation, 0.30 eV is the correction for the cell's size, mostly for the ions' polarisation beyond it. The motion and its forces are only those within the cell. An atom moves by 1.5 Å or more, even to the nearest copy of the final structure. Any error in HSE06's gap passes into these energies. So this capture's relaxation probably includes a step from one well to another, which one pair of parabolas doesn't describe, and no phonon energy, Huang–Rhys factor, barrier or width is given. This isn't the light of a transition within Cu's own d or f shells, which wasn't calculated. The electron is taken from its band's edge, though by this method it first traps itself in this crystal, by perhaps 0.41 eV, which would lower the zero-phonon line by as much. In our tests of an earlier version of this method in GaN, emission peaks were 0.15 to 0.9 eV too low, or 4 to 26% of its gap.", "Where Cu has a partly filled d or f shell, its levels are less sure, since r²SCAN misplaces such a shell.", "A charge more negative than −1 would be unusual for this defect, and isn't counted. Its last electrons may be trapped on the host's atoms beside it. Whether a charge more negative than −1 is stable isn't known, since that turns on an energy that this method can't give.", "These numbers aren't settled, and are only for information. With the Fermi level at the valence-band top, the formation energy came out at 13.81 eV at a charge of −2 and 19.67 eV at −3. Counted from the valence-band top, the runs put the level (−1/−2) at 5.32 eV.", "With the Fermi level at the valence-band top, the formation energy is 3.97 eV at a charge of 0. By these runs that charge is never stable.", "With the Fermi level less than 0.95 eV above the valence-band top its energy is below zero, so it would form until it had pushed the Fermi level back.", "The level (+3/+2) lies inside r²SCAN's own valence band, and would leave the gap if it moved with that edge to HSE06's. By this method, the last hole at a charge of +3 is bound hardly more deeply, if at all, than one that traps itself in the perfect crystal, which gains 0.51 eV with its self-interaction avoided. So it may belong or pass to the host, and that charge may not be stable. HSE06 often makes so wide a gap too narrow, by a few tenths of an eV or, in the widest, by over 2 eV, so levels may lie further from one edge or both than is given, and one just inside the true gap may be missed. The edges' error also passes into the formation energies of charged states, and of those with a shallow or localised carrier.", "The chemical potentials rest on energies at 0 K in r²SCAN, by our DFT code, of the elements, the host and any competing phases, each relaxed within its symmetry and searched for lower magnetic states in small cells. Those phases were picked from lists of known and predicted crystals by earlier calculations and learned potentials' estimates, so one may have been missed. Unmeasured cells that seem to be only the host with a little of the guest weren't counted.", "No charge more positive than +3 was calculated, though it may reach one, so a level may be missing, and the formation energy too high."], "on HSE06": ["Our DFT code then relaxed the perfect cell and ten of the defect's structures in HSE06, on the same lattice. The perfect cell's atoms hardly moved. The valence-band top and the gap of 5.65 eV are HSE06's by our DFT code for the crystal's own cell, whose atoms were relaxed likewise, but on a k-mesh and with its symmetry kept. That hardly changed the gap.", "The study in r²SCAN has these doubts. A charge more negative than −1 would be unusual for this defect, and isn't counted. Its last electrons may be trapped on the host's atoms beside it. Whether a charge more negative than −1 is stable isn't known, since that turns on an energy that this method can't give. The hybrid started only from its structures and what those became in the other hybrid, so a level beside a charge of −2 isn't settled here either.", "At each structure's end our DFT code searched for a lower electronic state, with the net spin free. The atoms were held in that search, so it can miss a state that is lower only once they have moved. For the states that count it found none more than 0.03 eV lower.", "At a charge of +3 the defect was also relaxed from the structure and spin that it has in DD-RSH-CAM, which gave no clearly lower state that it holds tightly.", "With r²SCAN, VASP also relaxed the states that are stable or nearly so in a larger supercell, of 160 atoms whose images lie 15.0 Å apart, and corrected them likewise. That changed their energies by +0.10 eV at +3, +0.06 eV at +2, −0.01 eV at +1, −0.01 eV at 0, −0.04 eV at −1, −0.06 eV at −2 and −0.04 eV at −3. HSE06 wasn't run in that cell, and its energies at those charges are given the same changes. Any other charge takes the change of the nearest one that was repeated without a trapped carrier. Where its own electron is spread and not trapped, that state takes the change of the one without it.", "As the Fermi level rises through the gap, the defect's charge seems to go from +3 to +2, then +1, then −1, then −2. (+3/+2) lies 0.29 eV above the valence-band top and 5.37 eV below the conduction-band bottom. (+2/+1) lies 1.34 eV above the valence-band top and 4.32 eV below the conduction-band bottom. (+1/−1) lies 4.61 eV above the valence-band top and 1.05 eV below the conduction-band bottom. It takes more than one electron at once (negative U), and there the charge 0 lies 0.48 eV higher. (−1/−2) isn't settled, and came out 5.37 eV above the valence-band top and 0.29 eV below the conduction-band bottom.", "Counting from the valence-band top, the study from r²SCAN's energies, in the same gap, has (+3/+2) at 0.65 eV; (+2/+1) at 1.33 eV; (+1/−1) at 4.53 eV; (−1/−2) at 5.32 eV. Not all of that study's levels are settled.", "At a charge of +1, it has 4 O at 1.92 to 2.31 Å. At a charge of +2, with one unpaired electron and 61% of the atoms' spin on one Cu, it has 6 O at 2.07 to 2.38 Å. At a charge of +3, with two unpaired electrons and 41% of the atoms' spin on one Cu, it has 6 O at 2.08 Å. At a charge of −1, it has 2 O at 2.01 to 2.06 Å, and one O atom has moved 2.3 Å away from it. At a charge of −2, with one unpaired electron and 72% of the atoms' spin on four Y, it has 2 O at 2.06 Å, and one O atom has moved 2.3 Å away from it.", "The defect's own relaxation in HSE06 gained 0.04 eV at +3, 0.01 eV at +2, 0.00 eV at +1, 0.01 eV at 0, 0.01 eV at −1, 0.02 eV at −2 and 0.03 eV at −3.", "The following capture's numbers are only for information, and aren't settled, since one of its two states isn't counted as stable. At a charge of −1 the defect can capture a hole from the valence-band top, which frees 4.13 eV. The atoms then rearrange, by 12.2 amu^½ Å in mass-weighted distance, and give 1.40 eV to phonons, so the emission peaks at 2.73 eV. Of that relaxation, 0.34 eV is the correction for the cell's size, mostly for the ions' polarisation beyond it. The motion and its forces are only those within the cell. An atom moves by 1.5 Å or more, even to the nearest copy of the final structure. Any error in HSE06's gap passes into these energies. So this capture's relaxation probably includes a step from one well to another, which one pair of parabolas doesn't describe, and no phonon energy, Huang–Rhys factor, barrier or width is given. This capture is at the level (0/−1), 4.13 eV above the valence-band top and 1.53 eV below the conduction-band bottom. That isn't among the levels above, since the state at a charge of 0 misses being stable by 0.48 eV where it comes nearest. In that state, with one unpaired electron and 38% of the atoms' spin on one Cu and one Y, it has 2 O at 1.93 Å.", "Where Cu has a partly filled d or f shell, its levels are less sure, since its starting structures and spins come from semilocal functionals, and a hybrid too can misplace such a shell. That near the valence-band top, and at so high a charge, (+3/+2) may not lie in the gap at all, given the error of the correction for the cell's size. That near the conduction-band bottom, and at so high a charge, (−1/−2) may not lie in the gap at all, given the error of the correction for the cell's size.", "In the study in r²SCAN, the last hole at a charge of +3 is bound hardly more deeply, if at all, than one that traps itself in the perfect crystal, which gains 0.51 eV with its self-interaction avoided. So it may belong or pass to the host, and that charge may not be stable. HSE06 often makes so wide a gap too narrow, by a few tenths of an eV or, in the widest, by over 2 eV, so levels may lie further from one edge or both than is given, and one just inside the true gap may be missed."], "on DD-RSH-CAM": ["Our DFT code then relaxed the perfect cell and nine of the defect's structures in DD-RSH-CAM, on the same lattice. The perfect cell's atoms moved by up to 0.01 Å, which gained 0.03 eV, and the defect's structures were given the same moves beforehand. The valence-band top and the gap of 7.08 eV are DD-RSH-CAM's by our DFT code for the crystal's own cell, whose atoms were relaxed likewise, but on a k-mesh and with its symmetry kept. That hardly changed the gap. DD-RSH-CAM's share of exact exchange falls from 100% at short range to 27% at long range, which is the inverse of the crystal's electronic permittivity, and is half way between at 0.3 Å.", "The study in r²SCAN has these doubts. A charge more negative than −1 would be unusual for this defect, and isn't counted. Its last electrons may be trapped on the host's atoms beside it. Whether a charge more negative than −1 is stable isn't known, since that turns on an energy that this method can't give. The hybrid started only from its structures, so a level beside a charge of −2 isn't settled here either.", "At each structure's end our DFT code searched for a lower electronic state, with the net spin free. The atoms were held in that search, so it can miss a state that is lower only once they have moved. At a charge of +3 the state that counts is that search's, with opposed moments and no net spin, and lies 0.64 eV below the state with no net spin from which the search began, which is part of its gain on relaxing.", "With r²SCAN, VASP also relaxed the states that are stable or nearly so in a larger supercell, of 160 atoms whose images lie 15.0 Å apart, and corrected them likewise. That changed their energies by +0.10 eV at +3, +0.06 eV at +2, −0.01 eV at +1, −0.01 eV at 0, −0.04 eV at −1, −0.06 eV at −2 and −0.04 eV at −3. DD-RSH-CAM wasn't run in that cell, and its energies at those charges are given the same changes. Any other charge takes the change of the nearest one that was repeated without a trapped carrier. Where its own electron is spread and not trapped, that state takes the change of the one without it.", "As the Fermi level rises through the gap, the defect's charge seems to go from +3 to +2, then +1, then −1, then −2, then −3. (+3/+2) lies 0.88 eV above the valence-band top and 6.21 eV below the conduction-band bottom. (+2/+1) lies 3.24 eV above the valence-band top and 3.84 eV below the conduction-band bottom. (+1/−1) lies 5.74 eV above the valence-band top and 1.34 eV below the conduction-band bottom. It takes more than one electron at once (negative U), and there the charge 0 lies 0.56 eV higher. (−1/−2) isn't settled, and came out 6.41 eV above the valence-band top and 0.67 eV below the conduction-band bottom. (−2/−3) isn't settled, and came out 6.95 eV above the valence-band top and 0.13 eV below the conduction-band bottom.", "Counting from the valence-band top, the study from r²SCAN's energies, in HSE06's gap of 5.7 eV, has (+3/+2) at 0.65 eV; (+2/+1) at 1.33 eV; (+1/−1) at 4.53 eV; (−1/−2) at 5.32 eV. That puts (+3/+2) 5.00 eV, (+2/+1) 4.32 eV, (+1/−1) 1.13 eV and (−1/−2) 0.33 eV below HSE06's conduction-band bottom. Not all of that study's levels are settled.", "At a charge of +1, it has 4 O at 1.92 to 2.30 Å. At a charge of +2, with one unpaired electron and 80% of the atoms' spin on one Cu, it has 6 O at 2.06 to 2.35 Å. At a charge of +3, it has 6 O at 1.97 to 2.37 Å. At a charge of −1, it has 2 O at 2.01 to 2.07 Å, and one O atom has moved 2.3 Å away from it. At a charge of −2, with one unpaired electron and 71% of the atoms' spin on four Y, it has 2 O at 2.06 Å, and one O atom has moved 2.3 Å away from it.", "The defect's own relaxation in DD-RSH-CAM gained 0.83 eV at +3, 0.05 eV at +2, 0.01 eV at +1, 0.09 eV at 0, 0.05 eV at −1, 0.06 eV at −2 and 0.07 eV at −3.", "At a charge of +2 the defect can capture an electron from the conduction-band bottom, which frees 3.84 eV. The atoms then rearrange, by 28.2 amu^½ Å in mass-weighted distance, and give 1.87 eV to phonons, so the emission peaks at 1.97 eV. Of that relaxation, 0.35 eV is the correction for the cell's size, mostly for the ions' polarisation beyond it. The motion and its forces are only those within the cell. An atom moves by 1.5 Å or more, even to the nearest copy of the final structure. Any error in DD-RSH-CAM's gap passes into these energies. So this capture's relaxation probably includes a step from one well to another, which one pair of parabolas doesn't describe, and no phonon energy, Huang–Rhys factor, barrier or width is given. This isn't the light of a transition within Cu's own d or f shells, which wasn't calculated. This hybrid's light, as it's calculated here, wasn't checked against measurement.", "Where Cu has a partly filled d or f shell, its levels are less sure, since its starting structures and spins come from semilocal functionals, and a hybrid too can misplace such a shell. That near the conduction-band bottom, and at so high a charge, (−2/−3) may not lie in the gap at all, given the error of the correction for the cell's size.", "In the study in r²SCAN, the last hole at a charge of +3 is bound hardly more deeply, if at all, than one that traps itself in the perfect crystal, which gains 0.51 eV with its self-interaction avoided. So it may belong or pass to the host, and that charge may not be stable. In our tests on oxides of Zn, Cd or main-group metals, DD-RSH-CAM's gap was usually wider than the measured one, in nine of them by 0.7 eV on average. So this gap may be too wide, and levels may lie nearer one edge or both than is given.", "The search can miss holes that are trapped on separate anions, and the hybrid was given a further start for them only where its notes say so, on one choice of atoms. So a state with several holes may lie lower than any here, by some tenths of an eV or more, which would move or add levels on the valence band's side.", "No charge more positive than +3 was calculated, though it may reach one, so a level may be missing, and the formation energy too high."]}, "run_times": ["HSE06 single point, with a search for lower states, in our DFT code, 2 runs (80 to 81 atoms): 388 to 2,008 s each on 8 vCPUs (AMD EPYC, Intel Xeon).", "HSE06 relaxation, with a search for lower states, in our DFT code, 12 runs (80 to 81 atoms): 232 to 6,392 s each on 8 vCPUs (AMD EPYC, Intel Xeon).", "HSE06 band edges of the host in our DFT code (40 atoms): 54 s on 16 vCPUs (AMD EPYC).", "HSE06 relaxation of the host's own cell in our DFT code (40 atoms): 318 s on 8 vCPUs (Intel Xeon).", "HSE06 band edges of the host in our DFT code (40 atoms): 151 s on 8 vCPUs (Intel Xeon).", "DD-RSH-CAM single point, with a search for lower states, in our DFT code, 2 runs (80 to 81 atoms): 300 to 528 s each on 8 vCPUs (AMD EPYC).", "DD-RSH-CAM relaxation, with a search for lower states, in our DFT code, 11 runs (80 to 81 atoms): 414 to 13,728 s each on 8 vCPUs (AMD EPYC, Intel Xeon).", "DD-RSH-CAM band edges of the host in our DFT code (40 atoms): 93 s on 16 vCPUs (AMD EPYC).", "DD-RSH-CAM relaxation of the host's own cell in our DFT code (40 atoms): 278 s on 8 vCPUs (AMD EPYC).", "DD-RSH-CAM band edges of the host in our DFT code (40 atoms): 675 s on 8 vCPUs (Intel Xeon).", "HSE06 single point of a reference in our DFT code (1 atoms): 38 s on 8 vCPUs (AMD EPYC).", "r²SCAN single point, with a search for lower states, in our DFT code, 6 runs (80 to 81 atoms): 51 to 509 s each on 8 vCPUs (AMD EPYC, Intel Xeon).", "r²SCAN single point of a reference in our DFT code (1 atoms): 4 s on 8 vCPUs (AMD EPYC).", "G₀W₀ of the host in our DFT code (40 atoms): 73 s on 16 vCPUs (Intel Xeon).", "G₀W₀ of a doped supercell in our DFT code, 2 runs (81 atoms): 155 to 462 s each on 16 vCPUs (Intel Xeon)."]}